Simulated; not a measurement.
{"formula": "U2Np3ScP6", "space_group": "C2/m", "property": "relaxed structure and formation energy", "method": {"name": "r²SCAN", "program": "dft", "known_error": "On compounds of Pa to Cm in our tests, with or without rVV10, it missed over 50 measured formation enthalpies by 0.07 to 0.08 eV per atom and 147 volumes by 2.2% on average."}, "notes": ["A learned potential took the relaxation's first steps, and DFT finished it. No distortion of lower symmetry was looked for, except any that an order of spins or orbitals brings, so the crystal may be unstable against one.", "The values with spin–orbit coupling rest on a further run, with no atom moved and the spins started along c. All the others leave it out. With Pa to Cm we haven't tested the coupling's effect on the formation energy against measurement, and it can differ much between functionals and between programs.", "The hull is built from a list of measured and predicted phases of these elements, in the same method. Most of those were relaxed by a learned potential and then loosely by DFT, which in a few left the potential's cell as it was.", "In our tests the cohesive energies of 22 transition metals missed by 0.4 eV per atom on average, and a compound carries its elements' errors in proportion.", "In our tests the cohesive energies of Th to Cm missed by up to 1 eV per atom.", "The states at the Fermi level are averaged over about 0.1 eV.", "A label such as Np1 counts that element's sites, in the structure's order.", "Our list of phases has no other structure of this formula, so none was compared.", "A partly filled 5f shell has several states in r²SCAN, and a calculation can end in one that is up to 0.1 eV per atom above the lowest, with another gap and another ranking of the magnetic orders. In our tests, r²SCAN's volumes for metals with moments on uranium, plutonium or americium ran from 6% too small to 15% too large.", "The moments on uranium and neptunium are the spins alone, without the orbital moment, which opposes the spin and is usually as large or larger. The real moments on uranium and neptunium, and their order, may be quite different, and in many such metals they vanish.", "Uranium and neptunium have no stable isotopes, so this crystal is radioactive.", "DFT can miss strong correlation in the 5f bands of uranium and neptunium, so the real states at the Fermi level may be quite different.", "r²SCAN can give a metal moments that are too large, or that the real one lacks, and can choose the wrong order."], "caution": "Some of these results are doubtful; see the notes after them.", "structure": {"cell": {"a": 7.02, "b": 12.182, "c": 6.833, "beta": 110.1}, "sites": [["U", "4g", 0, 0.1659, 0], ["Np", "2c", 0, 0, 0.5], ["Np", "4h", 0, 0.3323, 0.5], ["Sc", "2b", 0, 0.5, 0], ["P", "4i", 0.2544, 0, 0.2421], ["P", "8j", 0.2431, 0.3367, 0.24]], "relaxed_in": "r²SCAN", "before_relaxation": {"source": "a calculated one from the Alexandria database", "left_out_as_compressed": true, "compared_with": "the relaxed cell, which is over 3% larger"}}, "values": {"formation_energy_eV_per_atom": -1.493, "energy_above_hull_meV_per_atom": 14, "cohesive_energy_eV_per_atom": 5.52, "band_gap_eV": 0.0, "states_at_fermi_level_per_eV_per_atom": 0.52, "unenhanced_sommerfeld_coefficient_mJ_per_K2_per_mol_of_atoms": 1.21, "density_g_per_cm3": 8.58, "volume_Å3_per_atom": 22.86, "magnetic_order": "ferromagnetic", "kind_of_order_is_decided_in_this_method": true, "net_moment_μB_per_formula_unit": 17.02, "formation_energy_with_spin_orbit_eV_per_atom": -1.475, "band_gap_with_spin_orbit_eV": 0.0, "states_at_fermi_level_with_spin_orbit_per_eV_per_atom": 0.7, "dimensions_of_bonding": 3, "is_polar": false, "nearest_neighbours_Å": {"Sc–P": 2.76, "U–P": 2.82, "Np–P": 2.86}, "neighbours": {"U": "6 P (2 at 2.82 and 4 at 2.83 Å) [UP₆ octahedron, angles 85 to 93°]", "Np1": "6 P (4 at 2.86 and 2 at 2.91 Å) [NpP₆ octahedron]", "Np2": "6 P (4 at 2.86 and 2 at 2.91 Å) [NpP₆ octahedron]", "Sc": "6 P (4 at 2.76 and 2 at 2.77 Å) [ScP₆ octahedron]", "P1": "1 Sc at 2.77 Å, 2 U at 2.83 Å and 3 Np (2 at 2.86 and 1 at 2.91 Å)", "P2": "1 Sc at 2.76 Å, 2 U at 2.82 and 2.83 Å and 3 Np (2 at 2.86 and 1 at 2.91 Å)"}, "shortest_distances_of_other_pairs_Å": {"U–Np": 3.97, "Np–Sc": 3.97}, "lowest_mixture_of_other_formulas": [{"formula": "UNp2P3", "space_group": "Immm", "share_of_atoms": 0.75, "formation_energy_eV_per_atom": -1.48, "structure_is_from": "Alexandria"}, {"formula": "UScP2", "space_group": "R-3m", "share_of_atoms": 0.167, "formation_energy_eV_per_atom": -1.532, "structure_is_from": "Alexandria"}, {"formula": "ScP", "space_group": "Fm-3m", "share_of_atoms": 0.083, "formation_energy_eV_per_atom": -1.693, "structure_is_from": "the Materials Project"}], "energy_above_that_mixture_meV_per_atom": 14}, "notes_on_the_results": {"notes": ["Through its 6 P, U shares edges with 3 U, 6 Np and 3 Sc, and corners with 6 Np. Through its 6 P, each Np shares edges with 4 U, 6 Np and 2 Sc, and corners with 4 U and 2 Sc. Through its 6 P, Sc shares edges with 6 U and 6 Np, and corners with 6 Np.", "The formation energy is relative to α-U, α-Np, hcp Sc (ferromagnetic in r²SCAN, unlike the real metal; the moments lower that metal by about 40 meV per Sc atom) and black P (measured enthalpies usually start from red P or else from white P, which lies higher).", "Spin–orbit coupling's change in the states at the Fermi level is so large that it may come from a sharp peak in the density of states, and is then unreliable."]}, "run_times": {"relaxation_and_ground_state": ["The learned potential PET-OMat, first guess at the structure, which DFT may not use (12 atoms): 12 s on 4 vCPUs (AMD EPYC).", "r²SCAN single point (12 atoms, 36 k-points, spin-polarised): 96 s on 4 vCPUs (Intel Xeon).", "r²SCAN single point, 30 runs (spin-polarised): from 62 s (12 atoms, 192 k-points, light settings) to 41 min (24 atoms, 96 k-points, light settings) on 16 vCPUs (Intel Xeon), summing to 4.2 h.", "r²SCAN single point, 2 runs (24 atoms, spin-polarised): 7.7 min (96 k-points, light settings) and 89 min (160 k-points) on 32 vCPUs (Intel Xeon).", "r²SCAN relaxation, 2 runs (12 atoms, spin-polarised): 10 min (180 k-points, 9 steps) and 26 min (135 k-points, 7 steps) on 16 vCPUs (Intel Xeon).", "r²SCAN relaxation, 2 runs (24 atoms, 90 k-points, spin-polarised): 2.0 h (8 steps) and 2.0 h (6 steps) on 32 vCPUs (Intel Xeon).", "r²SCAN single point, with its SCF unconverged, 4 runs (spin-polarised): from 6.8 min (12 atoms, 192 k-points, light settings) to 11 min (24 atoms, 96 k-points, light settings) on 16 vCPUs (Intel Xeon), summing to 36 min.", "r²SCAN relaxation, with its SCF unconverged, 3 runs (spin-polarised): from 2.9 min (12 atoms, 135 k-points) to 12 min (24 atoms, 90 k-points) on 16 vCPUs (Intel Xeon), summing to 20 min.", "r²SCAN single point with band energies (12 atoms, 320 k-points, bands at 272 k-points, spin-polarised): 5.8 min on 16 vCPUs (Intel Xeon).", "r²SCAN single point with density of states (12 atoms, 80 k-points, 640-point k-mesh for the density of states, spin-polarised): 1.9 min on 16 vCPUs (Intel Xeon).", "r²SCAN+SOC single point with density of states (12 atoms, 80 k-points, 640-point k-mesh for the density of states): 10 min on 16 vCPUs (Intel Xeon).", "Together these used 276 vCPU-hours."]}}